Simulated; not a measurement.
{"formula": "KNa2CuH4", "space_group": "I-4", "property": "spin–orbit splittings at the band edges", "method": {"name": "r²SCAN with spin–orbit coupling", "program": "dft", "known_error": "In our tests on 11 semiconductors with no atom heavier than tellurium, r²SCAN's split-off energies were typically 5% under the measured ones (in Carrier and Wei, arXiv:cond-mat/0403409), while its gaps are usually too narrow, and its spin splittings have had only one test against measurement (Sakano et al., arXiv:1205.3005)."}, "notes": ["The bands, and so the gap, were made self-consistent with spin–orbit coupling, with no atom moved.", "Coordinates of k are in the reciprocal axes of the conventional cell.", "The remaining notes are on the crystal's structure and ground state.", "The gap in r²SCAN is typically 20 to 30% too narrow, by our tests."], "structure": {"cell": {"a": 5.214, "c": 8.966}, "sites": [["K", "2a", 0, 0, 0], ["Na", "2b", 0, 0, 0.5], ["Na", "2c", 0, 0.5, 0.25], ["Cu", "2d", 0, 0.5, 0.75], ["H", "8g", 0.1595, 0.2748, 0.661]], "relaxed_in": "r²SCAN", "starting_structure": "a calculated one from the Alexandria database"}, "values": {"r²SCAN_gap_without_the_coupling_eV": 1.84, "r²SCAN_gap_with_the_coupling_eV": 1.84, "valence_top_at": "near k = (0.01, 0.03, 0)", "conduction_bottom_at": "zone-boundary point k = (0.5, 0.5, 0)", "valence_spin_splitting_meV": 2, "valence_spin_splitting_coefficient_α_eV_Å": "under 0.05", "conduction_spin_splitting_meV": 0, "conduction_spin_splitting_coefficient_α_eV_Å": "under 0.05"}, "ground_state": {"method": "r²SCAN", "program": "dft", "energy_above_hull_meV_per_atom": 89, "magnetic_order": "none"}, "notes_on_the_results": {"notes": ["Without the coupling, neither edge is a threefold level that lies clear of the other bands, so no split-off energy is given.", "Spins at the valence edge: the band's two branches lie 2.2 meV apart. The edge lies 0.036 Å⁻¹ from Γ, where time reversal makes them meet, and under 1 meV higher than the band there. Near Γ they have no splitting that is linear in k, or one with a coefficient under 0.05 eV Å. The fit gives about 0.030, which is too small to be resolved here.", "Spins at the conduction edge: the band's two branches lie within 1 meV of each other. Near the zone-boundary point k = (0.5, 0.5, 0) they have no splitting that is linear in k, or one with a coefficient under 0.05 eV Å. The fit gives about 0.030, which is too small to be resolved here."]}, "run_times": {"this_property": ["r²SCAN+SOC single point with band energies (8 atoms, 75 k-points, with a search for the band edges over many further k-points): 10 s on 16 vCPUs (Intel Xeon)."]}}